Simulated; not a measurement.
{"material": "amorphous Al₀.₅Dy₀.₅O₁.₀₉N₀.₂₇ on 4H-SiC", "family": "amorphous insulators on GaN and silicon carbide", "design": {"channel": "4H-SiC", "host": "Al", "guest": "Dy", "share": 0.5, "nitrogen": 0.2}, "what": "one cell of amorphous Al₀.₅Dy₀.₅O₁.₀₉N₀.₂₇", "formula": "Al23Dy23N12O51", "method": "Quenched from the melt with the learned potential PET-MAD, which also gave the vibrations, and relaxed with its cell in r²SCAN (our DFT code). The gap with vibrations is from one snapshot, so its difference from the gap at rest is noisy. A gap is at Γ. It passes over one filled level for every 20 anions, and up to as many empty ones that are spread over fewer than ten atoms. The optical permittivity is from r²SCAN in VASP.", "check_against_measurements": {"summary": "Barriers for holes were compared with 18 photoemission values from three groups, mostly of simple oxides on GaN. A change of insulator within one group's values was 0.63 eV off, against 1.03 eV for predicting no change, but among the metal oxides alone it was hardly better than predicting no change. Barriers for electrons failed the same check (1.6 eV off, no better than no change), and oxynitrides, the interface's own dipole and the other properties are unchecked.", "properties": {"barrier for holes": {"bar": "missed, with an error in a change of 0.63 eV, where 0.5 was allowed and predicting no change gives 1.03", "least_change_taken_as_resolved": "0.65 eV"}}, "failed": {"barrier for electrons": "an error in a change of 1.63 eV, against a bar of 0.50 and 1.60 for predicting no change"}}, "known_limit": "Against 12 measured cases on GaN and SiC, ten of this method's conduction edges were within about 0.8 eV, as often high as low. MgO's was about 3 eV too low, and that of an oxide of Al and Ti 1.5 eV too high. So a change in the barrier for electrons between insulators was no better than predicting none. Where our DFT code holds a lanthanide's 4f shell in the core, it uses pslibrary's PAW files with an added f projector. That projector was set by agreement with VASP, so a repeat in VASP isn't wholly independent.", "caveats": ["The learned potential treated Dy as Y. DFT has Dy with its 4f shell in the core, so the edges leave out any 4f levels.", "By our own rule, a cell is partly crystallised if its cations' strongest Bragg peak is over half a perfect crystal's. Glassy ones have 0.15 to 0.4 of it, and some lie between.", "The hybrid's gaps of these glasses can miss those of real films by about 2 eV either way. Silica's is 9.9 eV against a measured 8.9 (Afanas'ev and Stesmans, 2000), and MgO's barriers on GaN are 2.3 eV for holes and 0.1 for electrons, against a measured 1.2 and 2.8 (Supardan and colleagues, 2019)."], "quench_ps": 13.8, "partly_crystallised": false, "density_g_cm3": 5.966, "optical_permittivity_zz": 3.682, "gap_ev": {"r2scan": 3.367, "hse06": 4.214, "dielectric_dependent_pbe0": 5.123, "dielectric_dependent_pbe0_with_vibrations": 4.956}, "cations": {"Al": {"anions_around": 3.957, "median_bond_angstrom": 1.788}, "Dy": {"anions_around": 6.261, "median_bond_angstrom": 2.308}}, "largest_force_left_ev_angstrom": 0.041, "structure_from_learned_potential": {"lattice_angstrom": [[11.485, 0.0, 0.0], [0.0, 11.485, 0.0], [0.0, 0.0, 11.485]], "sites_fractional": [["Dy", 0.6052, 0.2297, 0.2067], ["Al", 0.0787, 0.8419, 0.7005], ["Dy", 0.0384, 0.2138, 0.0456], ["O", 0.834, 0.8035, 0.2492], ["Al", 0.0711, 0.989, 0.4819], ["O", 0.3129, 0.6135, 0.644], ["Al", 0.7118, 0.0263, 0.6943], ["O", 0.4832, 0.4475, 0.6822], ["O", 0.2704, 0.8493, 0.1034], ["N", 0.0866, 0.7413, 0.2729], ["O", 0.1453, 0.4775, 0.2693], ["Dy", 0.3296, 0.8036, 0.6987], ["O", 0.8416, 0.2015, 0.0382], ["O", 0.5475, 0.7183, 0.1222], ["O", 0.0634, 0.0287, 0.0362], ["O", 0.141, 0.6098, 0.4807], ["Dy", 0.8085, 0.2891, 0.8723], ["O", 0.5957, 0.9805, 0.7837], ["Al", 0.1143, 0.1109, 0.3001], ["Dy", 0.2434, 0.4683, 0.0805], ["Al", 0.9358, 0.7266, 0.3329], ["Al", 0.2227, 0.4947, 0.4012], ["N", 0.8229, 0.1159, 0.7696], ["Dy", 0.9785, 0.3874, 0.3654], ["O", 0.6206, 0.4047, 0.1285], ["N", 0.6922, 0.0937, 0.5512], ["O", 0.1445, 0.3922, 0.4868], ["Al", 0.8686, 0.2075, 0.2645], ["Al", 0.0926, 0.316, 0.7605], ["O", 0.0209, 0.984, 0.3331], ["N", 0.7382, 0.3759, 0.697], ["Dy", 0.8053, 0.9915, 0.4133], ["N", 0.7664, 0.0878, 0.2442], ["O", 0.6522, 0.8766, 0.3779], ["Dy", 0.4644, 0.5827, 0.5455], ["O", 0.0374, 0.9693, 0.7813], ["Dy", 0.9788, 0.8914, 0.1406], ["O", 0.8714, 0.5448, 0.8157], ["Al", 0.5573, 0.4195, 0.9888], ["O", 0.4875, 0.7839, 0.5936], ["Al", 0.5553, 0.1386, 0.4985], ["Dy", 0.0567, 0.6269, 0.8846], ["O", 0.7381, 0.7398, 0.8877], ["O", 0.0716, 0.5581, 0.0648], ["O", 0.0291, 0.2115, 0.6675], ["N", 0.3514, 0.0607, 0.0112], ["Dy", 0.8667, 0.8781, 0.8746], ["Al", 0.1626, 0.7581, 0.4394], ["O", 0.9612, 0.7466, 0.7157], ["O", 0.2434, 0.2821, 0.7455], ["O", 0.6271, 0.5175, 0.8825], ["O", 0.6839, 0.5556, 0.287], ["Al", 0.3464, 0.9802, 0.1526], ["Dy", 0.4624, 0.8778, 0.4193], ["O", 0.3721, 0.4785, 0.3963], ["O", 0.888, 0.7749, 0.4705], ["O", 0.2495, 0.5675, 0.9146], ["O", 0.8045, 0.5391, 0.052], ["O", 0.2163, 0.2876, 0.0395], ["N", 0.2581, 0.0946, 0.2323], ["O", 0.9443, 0.0215, 0.5616], ["Dy", 0.6115, 0.7815, 0.7483], ["Al", 0.813, 0.5148, 0.6693], ["O", 0.4455, 0.7684, 0.842], ["O", 0.6155, 0.0822, 0.062], ["Al", 0.7551, 0.4755, 0.1782], ["Dy", 0.4989, 0.5618, 0.2358], ["Al", 0.243, 0.7565, 0.2241], ["N", 0.1443, 0.8651, 0.5563], ["O", 0.8164, 0.3514, 0.2413], ["O", 0.5148, 0.6801, 0.3865], ["O", 0.2921, 0.7949, 0.3652], ["O", 0.002, 0.3101, 0.8822], ["O", 0.3112, 0.6294, 0.178], ["Al", 0.7624, 0.591, 0.9177], ["Dy", 0.1972, 0.9506, 0.9246], ["Al", 0.9629, 0.0785, 0.706], ["Dy", 0.6451, 0.8725, 0.1755], ["O", 0.1617, 0.1144, 0.4561], ["N", 0.0263, 0.2281, 0.2399], ["O", 0.7733, 0.8815, 0.6785], ["Dy", 0.8244, 0.2419, 0.5907], ["N", 0.4105, 0.0814, 0.5079], ["O", 0.1098, 0.4724, 0.7261], ["O", 0.2913, 0.991, 0.7585], ["O", 0.4699, 0.9399, 0.2328], ["O", 0.8087, 0.938, 0.0462], ["Al", 0.7672, 0.0786, 0.0833], ["Al", 0.0781, 0.4999, 0.5797], ["Al", 0.3096, 0.1863, 0.1028], ["Dy", 0.2609, 0.122, 0.6339], ["N", 0.7285, 0.6439, 0.6106], ["O", 0.4348, 0.4983, 0.0359], ["O", 0.928, 0.4733, 0.5618], ["O", 0.9987, 0.7912, 0.9788], ["N", 0.5702, 0.2938, 0.8885], ["O", 0.8791, 0.2286, 0.4188], ["Al", 0.8435, 0.7566, 0.6185], ["Al", 0.5994, 0.4008, 0.768], ["O", 0.9282, 0.5737, 0.2989], ["O", 0.1723, 0.7801, 0.8074], ["Al", 0.0544, 0.5892, 0.2096], ["Dy", 0.3507, 0.2117, 0.3648], ["Dy", 0.5103, 0.1027, 0.9052], ["Dy", 0.31, 0.4678, 0.7649], ["Dy", 0.4024, 0.6909, 0.0034], ["Dy", 0.7019, 0.6902, 0.4111], ["O", 0.4162, 0.2637, 0.1846], ["O", 0.5456, 0.2379, 0.3845]]}, "structure_after_r2scan": {"lattice_angstrom": [[11.707, -0.099, -0.121], [-0.099, 11.04, -0.261], [-0.121, -0.261, 11.512]], "sites_fractional": [["Dy", 0.6031, 0.2266, 0.2053], ["Al", 0.0858, 0.841, 0.7], ["Dy", 0.0369, 0.2221, 0.0521], ["O", 0.8373, 0.8118, 0.2466], ["Al", 0.0687, 0.9986, 0.4861], ["O", 0.3125, 0.6115, 0.6437], ["Al", 0.7157, 0.0264, 0.7003], ["O", 0.4862, 0.4519, 0.6767], ["O", 0.2679, 0.8464, 0.1114], ["N", 0.0867, 0.741, 0.2785], ["O", 0.1429, 0.4728, 0.2706], ["Dy", 0.3401, 0.8066, 0.7029], ["O", 0.8419, 0.2106, 0.0335], ["O", 0.5447, 0.7243, 0.1161], ["O", 0.0644, 0.0338, 0.037], ["O", 0.136, 0.613, 0.4863], ["Dy", 0.829, 0.3186, 0.8763], ["O", 0.6002, 0.9734, 0.7808], ["Al", 0.1167, 0.1203, 0.3075], ["Dy", 0.2448, 0.4712, 0.0792], ["Al", 0.9327, 0.7292, 0.3289], ["Al", 0.208, 0.4841, 0.4091], ["N", 0.8294, 0.1187, 0.7772], ["Dy", 0.966, 0.387, 0.3709], ["O", 0.6165, 0.4, 0.113], ["N", 0.6948, 0.0867, 0.5547], ["O", 0.1213, 0.3893, 0.4892], ["Al", 0.8615, 0.1994, 0.2597], ["Al", 0.0974, 0.3244, 0.7634], ["O", 0.022, 0.9879, 0.3361], ["N", 0.7313, 0.3669, 0.6944], ["Dy", 0.8085, 0.9936, 0.4103], ["N", 0.7598, 0.0763, 0.2308], ["O", 0.6514, 0.8741, 0.3746], ["Dy", 0.4542, 0.5727, 0.5381], ["O", 0.0473, 0.9755, 0.7822], ["Dy", 0.9756, 0.8977, 0.1394], ["O", 0.87, 0.5327, 0.8145], ["Al", 0.546, 0.4119, 0.976], ["O", 0.4891, 0.7792, 0.5916], ["Al", 0.563, 0.1428, 0.5046], ["Dy", 0.062, 0.6221, 0.8855], ["O", 0.7449, 0.7355, 0.8879], ["O", 0.075, 0.556, 0.0658], ["O", 0.0212, 0.2214, 0.6726], ["N", 0.3531, 0.0566, 0.0239], ["Dy", 0.8748, 0.879, 0.8701], ["Al", 0.1628, 0.7631, 0.4417], ["O", 0.9693, 0.7397, 0.7063], ["O", 0.2423, 0.2866, 0.7433], ["O", 0.6342, 0.5028, 0.8822], ["O", 0.6894, 0.5675, 0.2643], ["Al", 0.3458, 0.9837, 0.1646], ["Dy", 0.4663, 0.8789, 0.4224], ["O", 0.3495, 0.4424, 0.4162], ["O", 0.8825, 0.776, 0.4669], ["O", 0.2478, 0.5738, 0.9187], ["O", 0.8144, 0.5075, 0.0373], ["O", 0.2155, 0.2824, 0.0425], ["N", 0.2581, 0.1062, 0.241], ["O", 0.9435, 0.023, 0.5646], ["Dy", 0.6176, 0.7722, 0.7468], ["Al", 0.8057, 0.5101, 0.6667], ["O", 0.4527, 0.757, 0.8402], ["O", 0.6131, 0.0839, 0.0484], ["Al", 0.7541, 0.4665, 0.1664], ["Dy", 0.5072, 0.5639, 0.2121], ["Al", 0.2412, 0.7538, 0.2303], ["N", 0.1487, 0.8783, 0.5606], ["O", 0.7963, 0.3425, 0.2447], ["O", 0.5126, 0.665, 0.3816], ["O", 0.293, 0.7954, 0.3728], ["O", 0.0159, 0.3279, 0.8895], ["O", 0.3186, 0.6276, 0.1846], ["Al", 0.7653, 0.5845, 0.9169], ["Dy", 0.1978, 0.9552, 0.9309], ["Al", 0.9644, 0.0814, 0.7123], ["Dy", 0.6479, 0.8851, 0.1783], ["O", 0.1626, 0.1239, 0.4635], ["N", 0.017, 0.2287, 0.2443], ["O", 0.7803, 0.8779, 0.6857], ["Dy", 0.8314, 0.2369, 0.5938], ["N", 0.418, 0.088, 0.516], ["O", 0.1118, 0.4823, 0.7279], ["O", 0.3143, 0.0016, 0.7749], ["O", 0.4725, 0.9512, 0.2408], ["O", 0.8143, 0.9389, 0.037], ["Al", 0.7625, 0.0828, 0.0659], ["Al", 0.0691, 0.5058, 0.5851], ["Al", 0.3115, 0.1912, 0.1116], ["Dy", 0.2705, 0.1165, 0.6338], ["N", 0.7293, 0.6405, 0.6079], ["O", 0.4324, 0.5033, 0.0222], ["O", 0.9209, 0.4707, 0.5653], ["O", 0.0043, 0.7918, 0.9757], ["N", 0.528, 0.2875, 0.8674], ["O", 0.8686, 0.2147, 0.4149], ["Al", 0.8477, 0.754, 0.6148], ["Al", 0.5934, 0.3875, 0.7601], ["O", 0.9258, 0.569, 0.2908], ["O", 0.18, 0.7833, 0.8063], ["Al", 0.0536, 0.5825, 0.2112], ["Dy", 0.3627, 0.2318, 0.3732], ["Dy", 0.4907, 0.0909, 0.893], ["Dy", 0.3203, 0.4712, 0.7686], ["Dy", 0.3939, 0.7032, 0.0036], ["Dy", 0.6957, 0.6869, 0.4121], ["O", 0.4179, 0.2811, 0.1914], ["O", 0.5539, 0.2372, 0.387]]}, "run_times": ["r²SCAN and HSE06 on the channel's crystal in our DFT code (8 atoms): 8 s on 16 vCPUs (Intel Xeon).", "melt, quench and vibrations of the glass with PET-MAD, 6 runs (109 atoms): 1,668 to 1,944 s each on 4 vCPUs (AMD EPYC).", "r²SCAN relaxation of the glass in our DFT code, 6 runs (109 atoms): 128 to 731 s each on 16 vCPUs (AMD EPYC, Intel Xeon).", "levels of the glass in our DFT code, once with HSE06 and twice with dielectric-dependent PBE0, 6 runs (109 atoms): 187 to 543 s each on 16 vCPUs (AMD EPYC, Intel Xeon).", "melt and quench of the insulator on the channel with PET-MAD, 10 runs (283 atoms): 1,103 to 1,355 s each on 16 vCPUs (AMD EPYC).", "r²SCAN relaxation of the stack in our DFT code, 10 runs (379 atoms): 196 to 485 s each on 16 vCPUs (AMD EPYC, Intel Xeon)."]}